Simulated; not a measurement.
{"formula": "Cs3RbCu2P2", "space_group": "Pm", "property": "refractive index and optical absorption", "method": {"name": "r²SCAN+rVV10 by independent particles, moved to HSE06's gap, without excitons, local fields, phonons or spin–orbit coupling", "program": "dft", "known_error": "In our tests on 54 crystals with direct gaps over 1.2 eV, it missed the refractive index measured below the gap by 3% on average, while Abbe numbers were about a quarter too high, and absorption near the edge was often only half the measured."}, "notes": ["The onsets share the error of HSE06's gap. In our tests on 80 compounds of Cu or Ag, HSE06 missed the measured gap by 0.35 eV on average, and was usually too narrow.", "Coordinates of k are in the reciprocal axes of the conventional cell."], "caution": "Some of these results are doubtful; see the notes after them.", "structure": {"cell": {"a": 6.276, "b": 6.136, "c": 6.919, "beta": 111.01}, "sites": [["Cs", "1a", 0, 0, 0], ["Cs", "1a", 0.3501, 0, 0.6751], ["Cs", "1b", 0.0841, 0.5, 0.3435], ["Rb", "1b", 0.743, 0.5, 0.666], ["Cu", "2c", 0.543, 0.2475, 0.1769], ["P", "1a", 0.7428, 0, 0.403], ["P", "1b", 0.3585, 0.5, 0.9478]], "relaxed_in": "r²SCAN+rVV10", "starting_structure": "a calculated one from the Open Quantum Materials Database"}, "values": {"refractive_index_at_long_wavelengths": 2.49, "electronic_permittivity": 6.2, "refractive_index_at_589_nm": 2.96, "refractive_index_at_589_nm_by_polarisation": {"at 27° from a": 2.55, "at 48° from c": 2.95, "along b": 3.32}, "birefringence_at_long_wavelengths": 0.269, "birefringence_at_589_nm": 0.772, "abbe_number": null, "onset_of_direct_absorption_at_1_per_μm_eV": 1.77, "onset_above_band_gap_eV": 0.32, "onset_of_direct_absorption_at_10_per_μm_eV": 2.38, "direct_absorption_at_589_nm_per_μm": 3.0, "efficiency_of_an_ideal_solar_cell_0.5_μm_thick_by_direct_absorption_percent": 21.1}, "ground_state": {"method": "r²SCAN+rVV10", "program": "dft", "energy_above_hull_meV_per_atom": 4, "magnetic_order": "none"}, "notes_on_the_results": {"notes": ["Every transition is moved up by 0.59 eV, which makes the least direct gap 1.69 eV, as in HSE06. The band gap in HSE06 is 1.45 eV, and without phonons nothing is absorbed between the two.", "The transition across r²SCAN+rVV10's least direct gap, at the zone-boundary point k = (0, 0, 0.5), is weak: its Kane energy 2|p|²/m is 0.29 eV, as a mean over polarisations. The first transition at that point whose mean Kane energy is 1 eV or more lies 2.47 eV higher.", "Some polarisation reaches 1 per μm at 1.71 eV, and at 2.01 eV all of them do, a spread of 0.31 eV. The first polarisation lies nearly perpendicular to the bc plane and the last along b, 90° apart.", "Up to 9 eV, the mean ε₂, smoothed by 0.1 eV, has a peak of 7.2 at 4.4 eV.", "Light of 589 nm lies above the direct gap, so the index there is the real part of a complex one, which we haven't tested and which can change fast with the wavelength. The mean index rises by 0.2918 from 656 to 486 nm, for an Abbe number of 6.7, which doesn't count, since the crystal absorbs at or near those wavelengths.", "Sunlight (AM1.5G) offers 30.7 mA/cm² above the band gap of 1.45 eV, of which a film 500 nm thick on a mirror, with no reflection at its front, absorbs 20.0 by direct transitions. With only the radiative loss of a perfect absorber with that gap, a film's efficiency would be 21.1%.", "The remaining notes are on the crystal's structure and ground state.", "At its size, the gap in r²SCAN+rVV10 is typically 20 to 40% too narrow, by our tests, and can be under half the real one."]}, "run_times": {"this_property": ["HSE06 single point with band energies (8 atoms, 72 k-points, bands at 2 k-points): 32 s on 16 vCPUs (Intel Xeon).", "r²SCAN+rVV10 single point with independent-particle optics (8 atoms, 150 k-points, 75-point k-mesh for the optics, 86 bands, k·p interpolation between the k-points): 1.8 min on 4 vCPUs (Intel Xeon).", "r²SCAN+rVV10 single point with independent-particle optics (8 atoms, 150 k-points, 1 k-point for the optics, 14 empty bands): 67 s on 4 vCPUs (Intel Xeon).", "Together these used 20 vCPU-minutes."]}}